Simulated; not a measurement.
{"material": "amorphous Ga₀.₆La₀.₄O₁.₅ on GaN", "family": "amorphous insulators on GaN and silicon carbide", "design": {"channel": "GaN", "host": "Ga", "guest": "La", "share": 0.4, "nitrogen": 0}, "what": "one cell of amorphous Ga₀.₆La₀.₄O₁.₅", "formula": "Ga25La17O63", "method": "Quenched from the melt with the learned potential PET-MAD, which also gave the vibrations, and relaxed with its cell in r²SCAN (our DFT code). The gap with vibrations is from one snapshot, so its difference from the gap at rest is noisy. A gap is at Γ. It passes over one filled level for every 20 anions, and up to as many empty ones that are spread over fewer than ten atoms. The optical permittivity is from r²SCAN in VASP.", "check_against_measurements": {"summary": "Barriers for holes were compared with 18 photoemission values from three groups, mostly of simple oxides on GaN. A change of insulator within one group's values was 0.63 eV off, against 1.03 eV for predicting no change, but among the metal oxides alone it was hardly better than predicting no change. Barriers for electrons failed the same check (1.6 eV off, no better than no change), and oxynitrides, the interface's own dipole and the other properties are unchecked.", "properties": {"barrier for holes": {"bar": "missed, with an error in a change of 0.63 eV, where 0.5 was allowed and predicting no change gives 1.03", "least_change_taken_as_resolved": "0.65 eV"}}, "failed": {"barrier for electrons": "an error in a change of 1.63 eV, against a bar of 0.50 and 1.60 for predicting no change"}}, "known_limit": "Against 12 measured cases on GaN and SiC, ten of this method's conduction edges were within about 0.8 eV, as often high as low. MgO's was about 3 eV too low, and that of an oxide of Al and Ti 1.5 eV too high. So a change in the barrier for electrons between insulators was no better than predicting none.", "caveats": ["By our own rule, a cell is partly crystallised if its cations' strongest Bragg peak is over half a perfect crystal's. Glassy ones have 0.15 to 0.4 of it, and some lie between.", "The hybrid's gaps of these glasses can miss those of real films by about 2 eV either way. Silica's is 9.9 eV against a measured 8.9 (Afanas'ev and Stesmans, 2000), and MgO's barriers on GaN are 2.3 eV for holes and 0.1 for electrons, against a measured 1.2 and 2.8 (Supardan and colleagues, 2019)."], "quench_ps": 14.7, "partly_crystallised": false, "density_g_cm3": 5.441, "optical_permittivity_zz": 3.631, "gap_ev": {"r2scan": 3.264, "hse06": 4.31, "dielectric_dependent_pbe0": 5.28, "dielectric_dependent_pbe0_with_vibrations": 5.019}, "cations": {"Ga": {"anions_around": 4.2, "median_bond_angstrom": 1.862}, "La": {"anions_around": 7.176, "median_bond_angstrom": 2.533}}, "largest_force_left_ev_angstrom": 0.044, "structure_from_learned_potential": {"lattice_angstrom": [[11.56, 0.0, 0.0], [0.0, 11.56, 0.0], [0.0, 0.0, 11.56]], "sites_fractional": [["Ga", 0.2404, 0.1803, 0.7106], ["O", 0.6303, 0.4332, 0.6843], ["Ga", 0.4279, 0.6467, 0.816], ["La", 0.0878, 0.9837, 0.4935], ["Ga", 0.7909, 0.0252, 0.7693], ["La", 0.2376, 0.1966, 0.001], ["O", 0.3864, 0.8449, 0.2213], ["Ga", 0.4333, 0.3046, 0.1836], ["La", 0.1953, 0.5844, 0.9832], ["O", 0.1716, 0.8976, 0.6491], ["La", 0.0638, 0.4107, 0.5527], ["O", 0.9167, 0.4908, 0.6732], ["O", 0.4475, 0.4582, 0.23], ["O", 0.6755, 0.1714, 0.0956], ["O", 0.7945, 0.6629, 0.8239], ["O", 0.7185, 0.0248, 0.3222], ["O", 0.6978, 0.2755, 0.5083], ["Ga", 0.9954, 0.1561, 0.7871], ["O", 0.9628, 0.2158, 0.9336], ["O", 0.5078, 0.2078, 0.2819], ["La", 0.9315, 0.515, 0.2637], ["Ga", 0.9324, 0.5801, 0.7991], ["O", 0.5368, 0.5003, 0.4554], ["Ga", 0.9904, 0.3685, 0.9807], ["Ga", 0.5087, 0.3766, 0.9259], ["O", 0.2645, 0.4233, 0.3933], ["La", 0.2517, 0.716, 0.6068], ["O", 0.1073, 0.7668, 0.4532], ["O", 0.9492, 0.0035, 0.772], ["O", 0.1681, 0.7721, 0.044], ["O", 0.2944, 0.0406, 0.1205], ["O", 0.918, 0.1344, 0.4217], ["La", 0.5755, 0.217, 0.6603], ["O", 0.0474, 0.3521, 0.2998], ["Ga", 0.8271, 0.1872, 0.0374], ["O", 0.1468, 0.1352, 0.3387], ["La", 0.1941, 0.74, 0.2581], ["Ga", 0.0059, 0.2011, 0.3042], ["Ga", 0.7328, 0.4641, 0.0914], ["O", 0.2573, 0.3017, 0.8154], ["O", 0.4179, 0.8749, 0.6282], ["O", 0.5432, 0.9768, 0.0203], ["Ga", 0.3997, 0.5065, 0.3785], ["Ga", 0.2259, 0.0194, 0.258], ["O", 0.7293, 0.857, 0.1345], ["Ga", 0.3075, 0.4256, 0.7327], ["O", 0.4376, 0.622, 0.6601], ["O", 0.7884, 0.6128, 0.0881], ["Ga", 0.1861, 0.4013, 0.2365], ["O", 0.5889, 0.2548, 0.8696], ["O", 0.3669, 0.6363, 0.0749], ["O", 0.31, 0.0025, 0.4052], ["O", 0.1284, 0.3617, 0.0585], ["La", 0.8862, 0.9469, 0.2462], ["Ga", 0.4366, 0.9554, 0.4936], ["O", 0.8121, 0.718, 0.5548], ["O", 0.9731, 0.5736, 0.4409], ["O", 0.1405, 0.5525, 0.1977], ["La", 0.3686, 0.8477, 0.0138], ["La", 0.1223, 0.8903, 0.8327], ["La", 0.7624, 0.494, 0.5462], ["O", 0.007, 0.5119, 0.9179], ["O", 0.0009, 0.7273, 0.751], ["O", 0.5869, 0.4786, 0.0272], ["Ga", 0.852, 0.2205, 0.5472], ["Ga", 0.4712, 0.751, 0.3173], ["O", 0.7416, 0.4315, 0.2477], ["O", 0.8406, 0.3584, 0.0411], ["O", 0.7634, 0.102, 0.6338], ["O", 0.1986, 0.5204, 0.6728], ["O", 0.4082, 0.4847, 0.8536], ["Ga", 0.9422, 0.7331, 0.4504], ["O", 0.0995, 0.9214, 0.2682], ["Ga", 0.6061, 0.107, 0.9441], ["Ga", 0.4239, 0.9855, 0.7461], ["O", 0.3567, 0.6624, 0.3845], ["Ga", 0.8484, 0.7582, 0.7032], ["O", 0.2804, 0.2746, 0.2151], ["Ga", 0.505, 0.4883, 0.6097], ["O", 0.3199, 0.9687, 0.8636], ["O", 0.5423, 0.8589, 0.4054], ["O", 0.8621, 0.7225, 0.2961], ["La", 0.7143, 0.2421, 0.315], ["O", 0.3761, 0.1178, 0.6625], ["O", 0.5222, 0.7338, 0.9051], ["La", 0.3274, 0.221, 0.4396], ["O", 0.5407, 0.0737, 0.5012], ["O", 0.1449, 0.1087, 0.8171], ["O", 0.5789, 0.6707, 0.2239], ["O", 0.9071, 0.8981, 0.4462], ["La", 0.7096, 0.9377, 0.5097], ["O", 0.9122, 0.1507, 0.1781], ["O", 0.7459, 0.8767, 0.7329], ["Ga", 0.495, 0.5691, 0.1256], ["O", 0.889, 0.3618, 0.4625], ["O", 0.2804, 0.7112, 0.8305], ["Ga", 0.7355, 0.7125, 0.1989], ["O", 0.178, 0.218, 0.5694], ["O", 0.4173, 0.2935, 0.0273], ["O", 0.7677, 0.0684, 0.922], ["La", 0.6927, 0.8117, 0.932], ["O", 0.5716, 0.0356, 0.7911], ["O", 0.9583, 0.2466, 0.6658], ["La", 0.5494, 0.0081, 0.2159], ["O", 0.4013, 0.3623, 0.6171]]}, "structure_after_r2scan": {"lattice_angstrom": [[11.648, 0.138, -0.335], [0.138, 11.721, -0.049], [-0.335, -0.049, 11.44]], "sites_fractional": [["Ga", 0.2423, 0.1836, 0.709], ["O", 0.6388, 0.424, 0.6845], ["Ga", 0.4274, 0.6387, 0.8249], ["La", 0.0898, 0.9794, 0.4842], ["Ga", 0.8012, 0.0303, 0.7743], ["La", 0.2362, 0.201, 0.0021], ["O", 0.3851, 0.8442, 0.2207], ["Ga", 0.4306, 0.3112, 0.1898], ["La", 0.1873, 0.5888, 0.9725], ["O", 0.161, 0.8864, 0.6454], ["La", 0.0551, 0.4157, 0.5711], ["O", 0.9054, 0.4946, 0.6798], ["O", 0.456, 0.4616, 0.2312], ["O", 0.6767, 0.1877, 0.0905], ["O", 0.7788, 0.6723, 0.8158], ["O", 0.7108, 0.0162, 0.3101], ["O", 0.7007, 0.2733, 0.5054], ["Ga", 0.0044, 0.1577, 0.7938], ["O", 0.9775, 0.2145, 0.9424], ["O", 0.5075, 0.2111, 0.2876], ["La", 0.9299, 0.5144, 0.2717], ["Ga", 0.9123, 0.5829, 0.8098], ["O", 0.5388, 0.5056, 0.4642], ["Ga", 0.9894, 0.3691, 0.9843], ["Ga", 0.5033, 0.3679, 0.9311], ["O", 0.2716, 0.4306, 0.3875], ["La", 0.257, 0.7145, 0.6029], ["O", 0.1092, 0.7613, 0.4418], ["O", 0.9566, 0.0085, 0.7891], ["O", 0.1678, 0.7752, 0.0334], ["O", 0.2923, 0.0443, 0.122], ["O", 0.9187, 0.1359, 0.4237], ["La", 0.581, 0.2146, 0.657], ["O", 0.0499, 0.3512, 0.2984], ["Ga", 0.8289, 0.1903, 0.0363], ["O", 0.1444, 0.1343, 0.3369], ["La", 0.1933, 0.7384, 0.2514], ["Ga", 0.0032, 0.2048, 0.3098], ["Ga", 0.7317, 0.451, 0.0933], ["O", 0.2511, 0.308, 0.811], ["O", 0.4101, 0.8767, 0.6265], ["O", 0.5416, 0.9845, 0.0352], ["Ga", 0.4036, 0.5103, 0.3765], ["Ga", 0.2201, 0.0205, 0.2538], ["O", 0.7546, 0.8419, 0.1016], ["Ga", 0.3104, 0.4229, 0.729], ["O", 0.444, 0.62, 0.6679], ["O", 0.799, 0.5899, 0.0972], ["Ga", 0.1812, 0.4048, 0.232], ["O", 0.5717, 0.2453, 0.8662], ["O", 0.3608, 0.6302, 0.0757], ["O", 0.319, 0.0079, 0.3965], ["O", 0.133, 0.3673, 0.06], ["La", 0.8794, 0.9447, 0.2345], ["Ga", 0.4411, 0.9528, 0.4952], ["O", 0.8147, 0.7306, 0.5488], ["O", 0.9689, 0.5757, 0.4534], ["O", 0.1308, 0.5563, 0.1971], ["La", 0.3695, 0.8403, 0.0141], ["La", 0.1229, 0.8858, 0.8326], ["La", 0.7548, 0.489, 0.5393], ["O", 0.9991, 0.5103, 0.9228], ["O", 0.9932, 0.7239, 0.7723], ["O", 0.5844, 0.4719, 0.029], ["Ga", 0.8546, 0.2224, 0.5492], ["Ga", 0.4786, 0.7496, 0.314], ["O", 0.7458, 0.4196, 0.2504], ["O", 0.8409, 0.3539, 0.034], ["O", 0.7694, 0.1061, 0.6374], ["O", 0.205, 0.525, 0.6683], ["O", 0.4074, 0.4802, 0.8557], ["Ga", 0.9426, 0.7345, 0.4477], ["O", 0.0988, 0.9228, 0.2608], ["Ga", 0.6042, 0.1078, 0.9537], ["Ga", 0.4216, 0.9853, 0.7482], ["O", 0.3651, 0.6656, 0.377], ["Ga", 0.8475, 0.7605, 0.7032], ["O", 0.2812, 0.2782, 0.2191], ["Ga", 0.5085, 0.4859, 0.6184], ["O", 0.3226, 0.9582, 0.8611], ["O", 0.5449, 0.8576, 0.4085], ["O", 0.863, 0.7255, 0.2919], ["La", 0.7167, 0.2343, 0.3067], ["O", 0.3787, 0.1205, 0.6679], ["O", 0.5195, 0.7249, 0.9204], ["La", 0.3178, 0.2273, 0.4373], ["O", 0.5441, 0.0678, 0.5062], ["O", 0.1553, 0.1084, 0.8129], ["O", 0.5851, 0.6762, 0.2146], ["O", 0.9125, 0.9001, 0.4394], ["La", 0.7197, 0.9403, 0.5041], ["O", 0.9074, 0.1495, 0.182], ["O", 0.7553, 0.888, 0.7251], ["Ga", 0.4971, 0.5686, 0.1227], ["O", 0.8895, 0.3614, 0.4636], ["O", 0.2814, 0.7078, 0.829], ["Ga", 0.7419, 0.7088, 0.1801], ["O", 0.1767, 0.2271, 0.5664], ["O", 0.4148, 0.292, 0.0317], ["O", 0.7686, 0.0756, 0.9247], ["La", 0.6726, 0.834, 0.9102], ["O", 0.572, 0.0172, 0.8049], ["O", 0.9612, 0.2491, 0.6732], ["La", 0.5188, 0.0153, 0.2309], ["O", 0.4065, 0.3622, 0.6177]]}, "run_times": ["r²SCAN and HSE06 on the channel's crystal in our DFT code (4 atoms): 11 s on 16 vCPUs (Intel Xeon).", "melt, quench and vibrations of the glass with PET-MAD, 6 runs (105 atoms): 949 to 1,960 s each on 4 vCPUs (AMD EPYC, Intel Xeon).", "r²SCAN relaxation of the glass in our DFT code, 6 runs (105 atoms): 133 to 322 s each on 16 vCPUs (AMD EPYC).", "levels of the glass in our DFT code, once with HSE06 and twice with dielectric-dependent PBE0, 6 runs (105 atoms): 443 to 688 s each on 16 vCPUs (AMD EPYC, Intel Xeon).", "melt and quench of the insulator on the channel with PET-MAD, 10 runs (292 atoms): 711 to 6,301 s each on 16 vCPUs (AMD EPYC, Intel Xeon).", "r²SCAN relaxation of the stack in our DFT code, 10 runs (382 atoms): 344 to 1,364 s each on 16 vCPUs (AMD EPYC, Intel Xeon)."]}